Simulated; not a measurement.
{"formula": "FePtO4", "space_group": "I4_1md", "property": "magnetocrystalline anisotropy and orbital moments", "method": {"name": "r²SCAN with spin–orbit coupling, by second variation with a local stand-in for r²SCAN's exchange–correlation kernel in the spins' response", "program": "dft", "known_error": "On 20 ferromagnetic metals in our tests, given their measured structures and orders, it had the measured easy direction for 15 and the anisotropy constant within a factor of two for 10, but another order can reverse its sign."}, "notes": ["The finest k-mesh has 2,744 points, with 80 empty bands and a smearing of 0.1 eV.", "An element's sites are numbered as they come in the structure.", "The remaining notes are on the crystal's structure and ground state.", "The magnetic orders were compared without spin–orbit coupling, which is strong on Pt, and can change which is lowest.", "r²SCAN+U can choose the wrong magnetic order, or give one to a crystal that really has none."], "caution": "The crystal's structure or ground state is in some doubt; see the notes after the results.", "values": {"anisotropy_constant_MJ_per_m3": null}, "structure": {"cell": {"a": 6.414, "c": 6.243}, "sites": [["Fe", "4a", 0, 0, 0], ["Pt", "4a", 0, 0, 0.483], ["O", "8b", 0, 0.1948, 0.7369], ["O", "8b", 0, 0.1955, 0.242]], "relaxed_in": "r²SCAN+U (U = 2.5 eV on Fe)", "starting_structure": "a calculated one from the Alexandria database"}, "ground_state": {"method": "r²SCAN+U", "program": "dft", "energy_above_hull_meV_per_atom": 30, "magnetic_order": "ferrimagnetic"}, "notes_on_the_results": {"notes": ["None of the figures below is given as a value, since it is an oxide or a halide that comes out as a metal, which is often false and then spoils the anisotropy.", "Spin–orbit coupling is added to the collinear state by second variation. In r²SCAN the spin moments within atomic spheres are Fe 3.72 and −3.63; Pt 0.27 and 0.24; O1 0.22 and 0.10; O2 0.12 and 0.04 μB. This calculation leaves out the U, so its moments and gap differ from the ground state's. The net spin moment gives μ₀M = 0.16 T.", "The easiest direction comes out as c. Spins along b cost 4.04 meV per magnetic atom more, and along a, the hardest, 4.13. The barrier between the first two is K = 10.08 MJ/m³, to within about 0.07 from the k-points and their smearing. The order has less symmetry than the crystal, and these directions are for one of its domains.", "Orbital moments within atomic spheres, in second variation, with the spins along c and then along b, and positive where parallel to the atom's spin: Fe 0.033 and 0.018; Pt 0.087 and 0.060; O1 0.016 and 0.011; O2 0.011 and 0.003 μB.", "In the calculated order, spins are opposed in all of the Fe–Fe pairs at 3.57 Å. The real crystal's pattern can be another.", "The remaining notes are on the crystal's structure and ground state.", "The crystal comes out as a metal with its U, which suits insulators: a U favours moments, and an order of charges or orbitals that would open a gap can be missed."]}, "run_times": {"this_property": ["r²SCAN single point with force-theorem magnetic anisotropy, 2 runs (12 atoms, 7×7×7 k-mesh, spin-polarised): 61 s and 3.1 min (14×14×14 k-mesh for the non-self-consistent bands) on 16 vCPUs (AMD EPYC).", "pymatgen, Ewald sums of magnetic dipoles: 1 s on 4 vCPUs (AMD EPYC).", "Together these used 66 vCPU-minutes."]}}